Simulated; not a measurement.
{"material": "amorphous SiO₂/largely crystalline HfO₂ with an oxide layer of 50% La and 50% Pm", "family": "dipole layers between amorphous silica and largely crystalline hafnia", "design": {"dopant": "La", "codopant": "Pm", "share": 50}, "added_cations_1e14_per_cm2": {"La": 3.63, "Pm": 3.63}, "method": "Learned potentials made this structure. NEP89 quenched the two films, and PET-MAD relaxed them, and then, with every mass set to 25 u, melted the middle of the stack at 5000 K, held it at 3200 K for 4.5 ps, cooled it to 1400 K in 9 ps and then to 100 K, and relaxed it. r²SCAN in our DFT code at 500 eV (PAW, Γ point, dipole correction) then relaxed it for up to 12 steps, towards 0.12 eV/Å. Atoms tagged 0 stayed where the potentials put them, and those tagged 2 moved as one body. The undoped stacks' and crystalline oxides' values were calculated beforehand in our DFT code, with the same PAW files. A threshold shift is the vacuum step of a blank, which is the same stack with a layer of HfO₂, less this stack's. The learned potential is poor for open 4f shells, so it melted La in place of Pm, and only the DFT relaxation tells the two apart. There Pm is trivalent, with its 4f electrons held in the core, so their levels are left out of the gap.", "check_against_measurements": "This method missed its check: for six elements, differences between mean shifts were 0.32 V off, where 0.25 was allowed and predicting no change gives 0.44. That supports a large change's direction, and not its size. The other quantities are unchecked. No measured shift was compared for Pm.", "limits": "There is no silicon channel, gate metal or fixed charge, and the layer was put at the interface by hand. The potentials have no explicit long-range electrostatics. PET-MAD's energies favour large dipoles more than r²SCAN's do, so it probably exaggerates differences between layers. The slab's free faces can set its gap. The melt's height is fixed by an assumed volume for each oxide, which the added thickness mostly repeats.", "note": "This is one small glass. Its step scatters from glass to glass by 0.6 to 1.2 V, depending on the layer, so only the mean of many is a prediction. A state's shares are as our DFT code divides it among the atoms, and another division would give other shares.", "caution": "Some of these results are doubtful; see the notes after them.", "zero_of_the_shifts": "The blank only adds HfO₂ to HfO₂, which should shift nothing, yet its vacuum step lies 0.26 ± 0.05 V from that of the stack with no layer, for an unknown cause. So the zero of these shifts is unsure by about that much, and those from the blank were mostly more negative than the measured ones.", "threshold_shift_of_all_cells_V": {"mean": -0.675, "standard_error": 0.064, "cells": 128, "mean_from_the_stack_with_no_layer": -0.411}, "r2SCAN": {"vacuum_step_hafnia_less_silica_eV": -0.564, "slab_gap_eV": 4.5, "highest_filled_state_shares": {"Si": 0.0, "O": 0.95, "Hf": 0.05, "La": 0.0, "Pm": 0.0}, "lowest_empty_state_shares": {"Si": 0.08, "O": 0.54, "Hf": 0.02, "La": 0.27, "Pm": 0.09}, "threshold_shift_V": -0.944, "largest_force_left_eV_per_angstrom": 0.646, "dopants": {"La": {"effective_coordination_number": 5.66, "oxygen_bond_angstrom": 2.45, "share_of_its_oxygens_on_Si": 0.73, "share_of_its_oxygens_on_Hf": 0.27}, "Pm": {"effective_coordination_number": 4.71, "oxygen_bond_angstrom": 2.316, "share_of_its_oxygens_on_Si": 0.62, "share_of_its_oxygens_on_Hf": 0.25}}, "Si_O_Si_bridges": 37, "oxygens_on_one_Si": 22, "O_O_bonds": 0}, "structure_from_the_learned_potentials": {"cell_angstrom": [10.5, 10.5, 30.0], "elements": "Si O O O O O O Si O Si O O Si O Si Si O O O O O O O Si O Si Si Si O Si O O Si O Si O O O Si Si O O O O O O Si Si O O O O O O Si Si O O O O O Si Si O O O O Si O Si O Si O Hf Hf O Hf Hf Hf O O Hf Hf O O Hf Hf O Hf O O O O O O O Hf O Hf Hf O O O Hf O O O O O O Hf O O Hf O O O Hf O O O Hf O O O Hf O Hf O O O O O O O Hf Hf O Hf Hf O O O O O O O O O O La O La O O La O Pm Pm La O Pm O Pm", "tags": "00010101010100010110011010101001110000010110100111100011001011001011111012222121222122121121212221111221221122111111122222211221112121211221211111111111111111111111", "positions_angstrom": [[4.192, 7.309, 6.598], [10.113, 2.678, 7.274], [5.676, 0.878, 5.476], [4.861, 3.544, 13.832], [7.445, 2.252, 6.981], [8.76, 5.384, 12.715], [2.158, 2.069, 6.752], [1.301, 0.963, 17.482], [2.629, 6.923, 6.37], [10.232, 1.71, 11.817], [1.363, 6.406, 8.698], [2.29, 6.632, 11.322], [7.486, 5.762, 8.932], [6.693, 7.176, 8.819], [5.198, 10.013, 6.295], [8.233, 0.342, 10.103], [8.448, 8.192, 6.731], [7.822, 5.002, 10.345], [1.046, 8.006, 13.148], [10.499, 6.681, 6.33], [5.989, 3.708, 5.608], [6.975, 8.782, 12.467], [3.332, 5.56, 15.7], [3.377, 1.341, 7.548], [3.501, 7.311, 13.713], [1.363, 6.176, 7.07], [7.837, 1.562, 18.468], [5.959, 2.256, 6.358], [1.931, 0.381, 16.147], [1.162, 3.162, 7.434], [6.44, 9.789, 7.316], [5.723, 6.498, 14.943], [0.998, 6.749, 10.233], [0.419, 8.212, 10.491], [8.837, 1.728, 7.578], [5.156, 6.067, 6.238], [8.263, 9.516, 9.134], [6.666, 4.734, 7.978], [5.213, 7.354, 9.436], [4.176, 6.872, 15.178], [4.788, 8.552, 5.691], [6.769, 0.351, 10.782], [4.958, 6.043, 10.326], [4.737, 2.256, 7.458], [4.698, 10.315, 12.351], [1.644, 3.34, 8.989], [6.424, 5.077, 6.384], [7.424, 1.236, 15.485], [8.678, 0.218, 15.35], [3.453, 2.894, 10.938], [9.353, 0.392, 11.293], [8.926, 6.031, 8.248], [8.643, 1.626, 9.186], [3.774, 10.405, 6.964], [5.925, 9.642, 11.566], [9.164, 4.719, 11.33], [4.245, 7.67, 8.195], [7.83, 5.786, 5.883], [5.167, 8.708, 10.398], [1.404, 4.589, 6.747], [9.102, 8.127, 14.382], [2.107, 6.815, 12.965], [8.938, 6.659, 6.738], [8.978, 0.225, 6.966], [7.513, 2.553, 14.555], [2.813, 1.052, 9.045], [9.57, 3.147, 11.372], [2.296, 2.292, 10.047], [1.167, 1.534, 10.983], [2.006, 4.782, 15.109], [10.391, 5.633, 10.738], [8.029, 9.513, 7.524], [7.843, 4.394, 20.857], [9.535, 1.545, 24.098], [4.287, 9.379, 22.997], [0.788, 7.94, 24.521], [6.036, 1.544, 24.098], [4.303, 3.042, 18.739], [9.535, 6.795, 24.097], [0.618, 5.171, 15.869], [2.537, 8.262, 22.704], [7.785, 9.382, 23.0], [2.537, 6.791, 24.094], [4.303, 4.653, 20.798], [0.783, 5.499, 24.463], [0.786, 4.128, 22.995], [9.472, 5.74, 20.468], [7.781, 5.501, 24.47], [2.534, 0.402, 20.351], [8.04, 7.543, 17.261], [7.787, 2.694, 24.524], [10.365, 1.585, 13.388], [6.036, 3.014, 22.709], [7.667, 9.821, 20.844], [7.787, 7.943, 24.524], [4.286, 7.94, 24.523], [7.785, 4.131, 22.998], [4.222, 9.618, 20.916], [7.563, 8.438, 19.012], [5.799, 0.295, 20.418], [5.78, 9.616, 18.723], [2.536, 3.012, 22.703], [4.284, 2.69, 24.522], [4.271, 8.272, 18.351], [7.781, 0.252, 24.473], [9.524, 0.292, 22.513], [5.71, 7.137, 19.178], [8.435, 4.909, 15.951], [0.789, 2.69, 24.522], [2.532, 0.287, 22.512], [2.412, 5.523, 20.368], [7.834, 6.847, 20.305], [2.439, 4.097, 18.94], [0.588, 3.047, 19.19], [0.777, 1.567, 20.526], [2.884, 6.999, 19.102], [6.435, 1.86, 19.238], [0.787, 9.378, 22.996], [9.535, 8.266, 22.709], [6.031, 0.291, 22.512], [0.783, 0.249, 24.465], [4.286, 4.129, 22.996], [2.533, 5.537, 22.511], [8.205, 10.481, 18.485], [2.197, 0.059, 13.461], [6.036, 6.792, 24.097], [6.03, 5.54, 22.511], [9.628, 6.173, 16.943], [4.518, 2.656, 16.841], [0.74, 6.788, 20.392], [4.287, 0.249, 24.468], [7.678, 2.097, 16.943], [6.037, 8.265, 22.709], [9.105, 2.092, 19.37], [9.524, 5.541, 22.512], [6.184, 5.443, 20.248], [9.68, 0.087, 20.17], [9.536, 3.016, 22.709], [2.536, 1.542, 24.095], [1.034, 8.312, 18.991], [4.286, 5.498, 24.467], [2.755, 9.535, 18.792], [0.511, 7.644, 17.215], [0.676, 4.309, 20.855], [9.869, 4.991, 18.589], [4.188, 8.02, 16.346], [2.032, 3.196, 15.002], [1.785, 5.36, 13.568], [2.347, 1.652, 18.553], [5.748, 4.439, 18.55], [7.086, 8.623, 15.155], [9.548, 8.588, 19.495], [5.06, 4.229, 11.787], [0.418, 10.396, 18.355], [6.062, 0.374, 15.385], [9.819, 3.172, 15.145], [4.192, 1.651, 20.314], [3.751, 1.527, 14.73], [9.143, 7.718, 12.213], [0.355, 9.812, 14.743], [0.933, 9.56, 20.854], [2.582, 9.704, 11.594], [0.314, 2.273, 17.24], [6.161, 4.22, 15.853]]}, "structure_after_r2SCAN": {"cell_angstrom": [10.5, 10.5, 30.0], "elements": "Si O O O O O O Si O Si O O Si O Si Si O O O O O O O Si O Si Si Si O Si O O Si O Si O O O Si Si O O O O O O Si Si O O O O O O Si Si O O O O O Si Si O O O O Si O Si O Si O Hf Hf O Hf Hf Hf O O Hf Hf O O Hf Hf O Hf O O O O O O O Hf O Hf Hf O O O Hf O O O O O O Hf O O Hf O O O Hf O O O Hf O O O Hf O Hf O O O O O O O Hf Hf O Hf Hf O O O O O O O O O O La O La O O La O Pm Pm La O Pm O Pm", "tags": "00010101010100010110011010101001110000010110100111100011001011001011111012222121222122121121212221111221221122111111122222211221112121211221211111111111111111111111", "positions_angstrom": [[4.192, 7.309, 6.598], [10.113, 2.678, 7.274], [5.676, 0.878, 5.476], [4.38, 4.2, 13.715], [7.445, 2.252, 6.981], [8.86, 5.357, 12.642], [2.158, 2.069, 6.752], [0.606, 1.907, 17.051], [2.629, 6.923, 6.37], [10.16, 1.765, 11.757], [1.363, 6.406, 8.698], [2.045, 7.268, 11.077], [7.486, 5.762, 8.932], [6.693, 7.176, 8.819], [5.198, 10.013, 6.295], [8.23, 0.341, 10.082], [8.448, 8.192, 6.731], [7.827, 5.066, 10.356], [0.697, 8.546, 12.922], [10.499, 6.681, 6.33], [5.989, 3.708, 5.608], [7.027, 8.782, 12.223], [2.694, 6.36, 15.488], [3.377, 1.341, 7.548], [3.15, 7.939, 13.396], [1.363, 6.176, 7.07], [7.142, 2.407, 17.826], [5.959, 2.256, 6.358], [1.31, 1.255, 15.798], [1.162, 3.162, 7.434], [6.44, 9.789, 7.316], [5.196, 7.123, 14.842], [0.721, 6.818, 10.104], [-0.356, 7.972, 10.301], [8.837, 1.728, 7.578], [5.156, 6.067, 6.238], [8.263, 9.516, 9.134], [6.666, 4.734, 7.978], [5.213, 7.354, 9.436], [3.662, 7.575, 14.955], [4.788, 8.552, 5.691], [6.724, 0.419, 10.669], [4.98, 6.068, 10.368], [4.737, 2.256, 7.458], [4.868, 10.21, 12.413], [1.644, 3.34, 8.989], [6.424, 5.077, 6.384], [6.798, 1.906, 14.818], [7.942, 0.742, 14.786], [3.451, 2.749, 11.015], [9.296, 0.412, 11.32], [8.926, 6.031, 8.248], [8.643, 1.626, 9.186], [3.774, 10.405, 6.964], [5.957, 9.647, 11.387], [9.212, 4.708, 11.217], [4.245, 7.67, 8.195], [7.83, 5.786, 5.883], [5.142, 8.77, 10.279], [1.404, 4.589, 6.747], [8.739, 8.312, 14.454], [1.789, 7.383, 12.683], [8.938, 6.659, 6.738], [8.978, 0.225, 6.966], [7.012, 3.109, 13.742], [2.813, 1.052, 9.045], [9.448, 3.125, 11.221], [2.281, 2.29, 10.047], [1.099, 1.549, 10.94], [1.425, 5.523, 14.842], [10.549, 5.416, 10.659], [8.029, 9.513, 7.524], [7.138, 5.346, 20.308], [8.815, 2.513, 23.548], [3.567, 10.346, 22.447], [0.068, 8.907, 23.971], [5.316, 2.511, 23.548], [3.51, 4.007, 18.31], [8.815, 7.762, 23.547], [-0.016, 6.006, 15.399], [1.817, 9.23, 22.154], [7.065, 10.349, 22.45], [1.816, 7.759, 23.544], [3.578, 5.565, 20.241], [0.062, 6.467, 23.914], [0.066, 5.096, 22.445], [8.765, 6.749, 19.907], [7.061, 6.469, 23.92], [1.798, 1.38, 19.841], [7.3, 8.386, 16.808], [7.067, 3.661, 23.974], [10.229, 1.845, 13.327], [5.316, 3.982, 22.159], [6.961, 10.801, 20.296], [7.067, 8.91, 23.975], [3.565, 8.908, 23.973], [7.064, 5.099, 22.448], [3.519, 10.563, 20.355], [6.854, 9.35, 18.508], [5.098, 1.259, 19.869], [5.102, 10.558, 18.201], [1.816, 3.979, 22.153], [3.564, 3.658, 23.973], [3.576, 9.243, 17.936], [7.061, 1.22, 23.923], [8.804, 1.26, 21.963], [4.98, 8.079, 18.726], [7.795, 5.609, 15.516], [0.068, 3.658, 23.972], [1.811, 1.255, 21.962], [1.684, 6.47, 19.832], [7.088, 7.804, 19.843], [1.68, 5.073, 18.384], [-0.223, 4.068, 18.656], [0.015, 2.54, 19.985], [2.168, 7.96, 18.611], [5.771, 2.738, 18.623], [0.066, 10.346, 22.446], [8.814, 9.234, 22.159], [5.311, 1.259, 21.963], [0.062, 1.217, 23.916], [3.566, 5.097, 22.446], [1.812, 6.505, 21.961], [7.534, 11.341, 17.891], [2.168, 0.463, 13.49], [5.316, 7.759, 23.547], [5.31, 6.508, 21.961], [8.914, 7.123, 16.203], [3.884, 3.435, 16.504], [0.048, 7.75, 19.907], [3.566, 1.216, 23.918], [7.02, 2.868, 16.247], [5.317, 9.232, 22.159], [8.368, 2.993, 18.751], [8.803, 6.509, 21.962], [5.482, 6.381, 19.734], [8.959, 1.041, 19.626], [8.815, 3.983, 22.159], [1.816, 2.51, 23.546], [0.334, 9.246, 18.501], [3.565, 6.466, 23.917], [2.029, 10.499, 18.297], [-0.129, 8.599, 16.685], [-0.04, 5.277, 20.336], [9.182, 5.923, 18.091], [3.609, 8.857, 15.949], [1.463, 3.946, 14.82], [1.405, 5.95, 13.246], [1.652, 2.616, 18.089], [5.025, 5.369, 18.015], [6.497, 9.34, 14.671], [8.839, 9.474, 18.995], [5.194, 4.159, 11.782], [-0.301, 11.313, 17.854], [5.368, 1.183, 14.851], [9.229, 3.896, 14.647], [3.502, 2.615, 19.831], [3.111, 2.305, 14.613], [8.983, 7.667, 12.294], [-0.021, 10.268, 14.605], [0.216, 10.528, 20.321], [2.724, 10.064, 11.754], [-0.395, 3.175, 16.766], [5.578, 4.921, 15.652]]}, "notes_on_the_results": {"known_limit": "Where our DFT code holds a lanthanide's 4f shell in the core, it uses pslibrary's PAW files with an added f projector. That projector was set by agreement with VASP, so a repeat in VASP isn't wholly independent. "}, "run_times": ["melt and quench of 2 cells with the learned potential PET-MAD, 64 runs (164 atoms): 2,078 to 4,706 s each on 4 vCPUs (AMD EPYC, Intel Xeon).", "r²SCAN relaxation in our DFT code, 128 runs (164 atoms): 149 to 1,070 s each on 16 vCPUs (AMD EPYC, Intel Xeon).", "HSE06 single point in our DFT code, 4 runs (164 atoms): 526 to 915 s each on 16 vCPUs (AMD EPYC, Intel Xeon)."]}